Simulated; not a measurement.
{"conductor": "TaC (rock salt)", "space_group": "Fm-3m (225)", "shape": "a free-standing (111) film with both faces ending in Ta", "atoms_in_the_bare_cut's_repeat": "Ta12C11", "nominal_thickness_nm_at_r²SCAN's_lattice": 2.97, "series": ["The (111) films of TaC (rock salt) with both faces ending in Ta", "Conductors' bare films of about 3 nm in thickness"], "about": "The ballistic conductance counts the channels that are open along the current, with the atoms at rest. It's the most that this perfect periodic structure could pass, with ideal contacts, and isn't a resistivity: a real line conducts far less once it's longer than a mean free path, and roughness can scatter its surface's states most.", "method": "Plane-wave PAW DFT in VASP, in r²SCAN, PBEsol, RPBE and PBEsol+SOC, at 450 eV, with the datasets C and Ta_pv, about 15 Å of vacuum and no dipole correction. The structure is r²SCAN's, and in PBEsol and RPBE it's scaled evenly to that method's own bulk volume, without being relaxed again. PBEsol+SOC adds spin–orbit coupling to PBEsol's converged potential, without further self-consistency. The self-consistent run, which gives the work function, has a Gaussian smearing of 0.06 eV, and k-points that span 60 Å or more. In its fixed potential we took the bands and their slopes at 91 k-points in r²SCAN. Our own script then continued each level linearly across its cell of that mesh, found the chemical potential at 300 K, and averaged the number of open channels over the electrons' energies. The bulk's values are calculated likewise, along the same direction. The nominal thickness is that of a layer that holds the conductor's atoms at the bulk's mean volume for an atom. The excess energy is at 0 K, over as much of the bulk crystal as its atoms make, with the rest as Ta metal. That is a lower bound, as the conductor may form a richer compound before it can stand beside that element. 1 fΩ m² is 10⁻¹⁵ Ω m², and one quantum is 77.5 µS.", "structure_found_by": "It's a flat cut through the crystal. It keeps r²SCAN's bulk lattice along its plane, in the shortest repeat. PBEsol relaxed all its atoms, both as cut and from a shaken start with no symmetry. The shaken one ended no lower, to within 8 meV, so r²SCAN then relaxed the other. Longer repeats and other packings weren't searched, so it needn't be the lowest form, and a real film might reconstruct or break up. r²SCAN's relaxation has 0.1 eV of smearing, and k-points that span 40 Å or more. With those it also tried a start with parallel moments and one with mixed signs. No moment of 0.1 μB stayed that lowers the cell by 3 meV, so the final runs start with no spin.", "tests": "Our sums gave free electrons' exact conductance within 1% in one, two and three dimensions, but they can miscount at a node or a small gap, usually upwards, unless the mesh there is very fine. Several metals' bulk conductances are within about 1% of those that a second code, our DFT code, gave by another method, and CoSi's and CuAl2's within 3%. A finer mesh moved most tested bulks' by at most about 1%. In seven films, of Cu, Ru, Mo, NiAl, MoP, CoSi and NbAs, a cutoff of 600 eV, 5 Å more vacuum, denser k-points or a finer mesh for the bands moved r²SCAN's conductance by at most 1.1%, its excess energy by 0.4% and its work function by 0.03 eV (0.7%). ", "lab_check": "The conductance hasn't been checked against measurements. The work functions missed our check, on 24 clean faces of ten elements, in films of 1.5 nm or more, against Derry, Kern and Worth's recommended values (as arXiv:1902.07811 quotes them). On average r²SCAN's were 0.28 eV (5.9%) off, PBEsol's 0.20 eV (4.2%) and RPBE's 0.41 eV (8.7%), mostly too low, where our mark was 5%. Their changes between faces were 38 to 43% off, against a mark of 35%, though about 89% had the right sign.", "results": {"r²SCAN": {"ballistic_conductance_along": {"[10-1]": {"in_quanta_of_2e2_over_h_per_nm_of_width": 20.2, "per_area_of_the_cross_section_per_fOhm_m2": 0.528, "the_bulk's_per_fOhm_m2": 1.07, "over_the_bulk's": 0.492, "quanta_with_the_chemical_potential_shifted_by_eV": {"-0.2": 23.6, "-0.1": 22.9, "+0.1": 20.3, "+0.2": 23.3}, "conductivity_over_the_bulk's_if_all_states_had_one_lifetime": 0.298}, "[1-21]": {"in_quanta_of_2e2_over_h_per_nm_of_width": 19.0, "per_area_of_the_cross_section_per_fOhm_m2": 0.497, "the_bulk's_per_fOhm_m2": 1.11, "over_the_bulk's": 0.449, "quanta_with_the_chemical_potential_shifted_by_eV": {"-0.2": 22.8, "-0.1": 21.8, "+0.1": 19.3, "+0.2": 22.3}, "conductivity_over_the_bulk's_if_all_states_had_one_lifetime": 0.298}}, "density_of_states_at_the_chemical_potential_per_eV_and_atom_of_the_conductor": 0.314, "the_bulk's_density_of_states": 0.3, "work_function_eV": 4.84, "excess_energy_eV_per_atom": 0.093, "excess_energy_per_nominal_surface_J_m2": 1.99}, "PBEsol": {"lengths_scaled_by": 0.9945, "ballistic_conductance_along": {"[10-1]": {"in_quanta_of_2e2_over_h_per_nm_of_width": 23.1, "per_area_of_the_cross_section_per_fOhm_m2": 0.606, "the_bulk's_per_fOhm_m2": 1.08, "over_the_bulk's": 0.56, "quanta_with_the_chemical_potential_shifted_by_eV": {"-0.2": 23.7, "-0.1": 23.9, "+0.1": 21.6, "+0.2": 24.8}, "conductivity_over_the_bulk's_if_all_states_had_one_lifetime": 0.334}, "[1-21]": {"in_quanta_of_2e2_over_h_per_nm_of_width": 22.0, "per_area_of_the_cross_section_per_fOhm_m2": 0.577, "the_bulk's_per_fOhm_m2": 1.12, "over_the_bulk's": 0.517, "quanta_with_the_chemical_potential_shifted_by_eV": {"-0.2": 23.0, "-0.1": 22.8, "+0.1": 20.4, "+0.2": 23.6}, "conductivity_over_the_bulk's_if_all_states_had_one_lifetime": 0.334}}, "density_of_states_at_the_chemical_potential_per_eV_and_atom_of_the_conductor": 0.356, "the_bulk's_density_of_states": 0.309, "work_function_eV": 4.81, "excess_energy_eV_per_atom": 0.097, "excess_energy_per_nominal_surface_J_m2": 2.1}, "RPBE": {"lengths_scaled_by": 1.0068, "ballistic_conductance_along": {"[10-1]": {"in_quanta_of_2e2_over_h_per_nm_of_width": 21.8, "per_area_of_the_cross_section_per_fOhm_m2": 0.566, "the_bulk's_per_fOhm_m2": 1.06, "over_the_bulk's": 0.535, "quanta_with_the_chemical_potential_shifted_by_eV": {"-0.2": 23.8, "-0.1": 23.3, "+0.1": 21.3, "+0.2": 24.3}, "conductivity_over_the_bulk's_if_all_states_had_one_lifetime": 0.321}, "[1-21]": {"in_quanta_of_2e2_over_h_per_nm_of_width": 20.8, "per_area_of_the_cross_section_per_fOhm_m2": 0.539, "the_bulk's_per_fOhm_m2": 1.09, "over_the_bulk's": 0.494, "quanta_with_the_chemical_potential_shifted_by_eV": {"-0.2": 23.1, "-0.1": 22.3, "+0.1": 20.1, "+0.2": 23.2}, "conductivity_over_the_bulk's_if_all_states_had_one_lifetime": 0.321}}, "density_of_states_at_the_chemical_potential_per_eV_and_atom_of_the_conductor": 0.364, "the_bulk's_density_of_states": 0.321, "work_function_eV": 4.61, "excess_energy_eV_per_atom": 0.082, "excess_energy_per_nominal_surface_J_m2": 1.73}, "PBEsol+SOC": {"lengths_scaled_by": 0.9945, "ballistic_conductance_along": {"[10-1]": {"in_quanta_of_2e2_over_h_per_nm_of_width": 22.3, "per_area_of_the_cross_section_per_fOhm_m2": 0.585, "the_bulk's_per_fOhm_m2": 1.08, "over_the_bulk's": 0.541, "quanta_with_the_chemical_potential_shifted_by_eV": {"-0.2": 22.8, "-0.1": 22.6, "+0.1": 20.8, "+0.2": 23.9}, "conductivity_over_the_bulk's_if_all_states_had_one_lifetime": 0.321}, "[1-21]": {"in_quanta_of_2e2_over_h_per_nm_of_width": 21.3, "per_area_of_the_cross_section_per_fOhm_m2": 0.558, "the_bulk's_per_fOhm_m2": 1.11, "over_the_bulk's": 0.502, "quanta_with_the_chemical_potential_shifted_by_eV": {"-0.2": 22.1, "-0.1": 21.7, "+0.1": 19.7, "+0.2": 22.7}, "conductivity_over_the_bulk's_if_all_states_had_one_lifetime": 0.321}}, "density_of_states_at_the_chemical_potential_per_eV_and_atom_of_the_conductor": 0.359, "the_bulk's_density_of_states": 0.312}}, "agreement_on_the_conductance_per_area": {"[10-1]": {"range_across_methods_as_percent_of_their_mean": 14, "it_is": "below the bulk's in every method"}, "[1-21]": {"range_across_methods_as_percent_of_their_mean": 15, "it_is": "below the bulk's in every method"}}, "inside_the_film": {"about": "In r²SCAN. The shares of the conductance along [10-1] weigh each state by its projections on the atoms' spheres, which favour d orbitals.", "layers": 23, "spacings_of_the_top_layers_in_the_bulk_and_here_A": [[1.29, 1.136], [1.29, 1.307], [1.29, 1.32]], "percent_of_the_conductance_by_layer_from_the_top": [["Ta", 8.3], ["C", 0.6], ["Ta", 3.5], ["C", 1.3], ["Ta", 6.8], ["C", 1.6], ["Ta", 7.7], ["C", 2.1], ["Ta", 7.7], ["C", 1.7], ["Ta", 7.7], ["C", 2.0], ["Ta", 7.7], ["C", 1.7], ["Ta", 7.7], ["C", 2.1], ["Ta", 7.7], ["C", 1.6], ["Ta", 6.8], ["C", 1.3], ["Ta", 3.5], ["C", 0.6], ["Ta", 8.3]], "surface_states": {"about": "States with over three quarters of their weight within 5 Å of the outermost atoms. We haven't tested which of them are topological.", "percent_of_the_conductance": 6, "percent_of_the_atoms_that_lie_there": 35}}, "structure_in_r²SCAN": {"repeat_A": [[3.1587, 0.0, 0.0], [1.5793, 2.7355, 0.0]], "currents'_directions": {"[10-1]": [1.0, 0.0, 0.0], "[1-21]": [0.0, -1.0, 0.0]}, "atoms_A": [["Ta", 3.159, 1.824, 7.615], ["C", 0.0, 0.0, 8.751], ["Ta", 1.579, 0.912, 10.058], ["C", 3.159, 1.824, 11.378], ["Ta", 0.0, 0.0, 12.694], ["C", 1.579, 0.912, 13.948], ["Ta", 3.159, 1.824, 15.236], ["C", 0.0, 0.0, 16.545], ["Ta", 1.579, 0.912, 17.839], ["C", 3.159, 1.824, 19.118], ["Ta", 0.0, 0.0, 20.398], ["C", 1.579, 0.912, 21.7], ["Ta", 3.159, 1.824, 23.002], ["C", 0.0, 0.0, 24.282], ["Ta", 1.579, 0.912, 25.561], ["C", 3.159, 1.824, 26.855], ["Ta", 0.0, 0.0, 28.164], ["C", 1.579, 0.912, 29.452], ["Ta", 3.159, 1.824, 30.706], ["C", 0.0, 0.0, 32.022], ["Ta", 1.579, 0.912, 33.342], ["C", 3.159, 1.824, 34.649], ["Ta", 0.0, 0.0, 35.785]]}, "run_times": ["r²SCAN relaxation of a bulk crystal, in VASP, 4 runs (1 to 2 atoms): 11 to 32 s each on 16 vCPUs (AMD EPYC, Intel Xeon).", "r²SCAN bands of a bulk crystal, in VASP (2 atoms): 261 s on 16 vCPUs (Intel Xeon).", "PBEsol relaxation of a bulk crystal, in VASP, 4 runs (1 to 2 atoms): 5 to 17 s each on 16 vCPUs (AMD EPYC, Intel Xeon).", "PBEsol bands of a bulk crystal, in VASP (2 atoms): 81 s on 16 vCPUs (Intel Xeon).", "RPBE relaxation of a bulk crystal, in VASP, 4 runs (1 to 2 atoms): 8 to 15 s each on 16 vCPUs (AMD EPYC, Intel Xeon).", "RPBE bands of a bulk crystal, in VASP (2 atoms): 110 s on 16 vCPUs (Intel Xeon).", "PBEsol bands with spin–orbit coupling of a bulk crystal, in VASP (2 atoms): 362 s on 16 vCPUs (Intel Xeon).", "PBEsol relaxation of a film, in VASP, 2 runs (23 atoms): 962 to 1,938 s each on 16 vCPUs (AMD EPYC).", "r²SCAN relaxation of a film, in VASP (23 atoms): 2,310 s on 16 vCPUs (Intel Xeon).", "r²SCAN single point of a film, in VASP, 2 runs (23 atoms): 1,037 to 3,697 s each on 16 vCPUs (AMD EPYC).", "r²SCAN bands of a film, in VASP (23 atoms): 2,151 s on 16 vCPUs (AMD EPYC).", "r²SCAN single point of a bulk crystal, in VASP, 2 runs (1 to 2 atoms): 65 to 75 s each on 16 vCPUs (AMD EPYC, Intel Xeon).", "PBEsol bands of a film, in VASP (23 atoms): 858 s on 16 vCPUs (Intel Xeon).", "PBEsol single point of a bulk crystal, in VASP, 2 runs (1 to 2 atoms): 13 to 21 s each on 16 vCPUs (AMD EPYC, Intel Xeon).", "RPBE bands of a film, in VASP (23 atoms): 1,106 s on 16 vCPUs (AMD EPYC).", "RPBE single point of a bulk crystal, in VASP, 2 runs (1 to 2 atoms): 8 to 24 s each on 16 vCPUs (AMD EPYC).", "PBEsol bands with spin–orbit coupling of a film, in VASP (23 atoms): 3,472 s on 16 vCPUs (AMD EPYC)."]}